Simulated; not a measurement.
{"formula": "Ba2AuAs2", "space_group": "C2/m", "property": "Mössbauer parameters", "of": {"nucleus": "197Au"}, "method": {"name": "r²SCAN+rVV10", "program": "dft", "known_error": "Those of linear gold(I) were 11 to 38% too small, and those of square-planar gold(III) up to 1.9 mm/s off, most of all where the measured one is near zero."}, "notes": ["Spin–orbit coupling is left out, which can move the gradients at and beside Au. In our tests it moved some heavy elements' by next to nothing, and Bi's in Bi₂Se₃ by over half.", "The line was fitted to shifts from −1.47 to +2.45 mm/s, so one outside that range may be further off."], "structure": {"cell": {"a": 11.94, "b": 4.526, "c": 11.589, "beta": 110.19}, "sites": [["Ba", "4i", 0.0819, 0, 0.4035], ["Ba", "4i", 0.3031, 0, 0.854], ["Au", "4i", 0.4258, 0, 0.1814], ["As", "4i", 0.0489, 0, 0.9196], ["As", "4i", 0.3409, 0, 0.3586]], "relaxed_in": "r²SCAN+rVV10", "starting_structure": "a calculated one from the Alexandria database"}, "values": {"sites": {"Au": {"isomer_shift_mm_per_s": null, "quadrupole_splitting_mm_per_s": 4.85, "Vzz_1e21_V_per_m2": 45.0, "asymmetry": 0.31, "Vzz_axis": "at 88° to its shortest bond (to As)"}}}, "ground_state": {"method": "r²SCAN+rVV10", "program": "dft", "energy_above_hull_meV_per_atom": 54, "magnetic_order": "none"}, "notes_on_the_results": {"notes": ["The parameters are for atoms at rest. Velocities are for the γ ray of 77.3 keV. The splitting has the sign of eQVzz, for the ground level's tabulated quadrupole moment Q of +547 mb (Stone, IAEA, INDC(NDS)-0833, 2021).", "At Au the isomer shift comes out as +3.10 mm/s.", "By Löwdin's projections in the DFT code, Au's d orbitals hold 9.64 electrons, and dxy + dx²−y² − (dxz + dyz)/2 − dz² is −0.03, with z along the axis of Vzz. These counts move charge from anions to cations, so they compare only between sites with like neighbours, and to about 0.03 electron. A positive imbalance makes Vzz more positive, but uneven p orbitals, which aren't counted, often outweigh it.", "The isomer shift is against a source in Pt, from the density at the nucleus by a straight line that is fitted to the measured shifts of 12 sites. It misses those by nearly a fifth of their range, so the shift isn't given as a value."]}, "run_times": {"this_property": ["r²SCAN+rVV10 single point with electric field gradients (10 atoms, 1,296 k-points): 51 s on 16 vCPUs (Intel Xeon).", "r²SCAN+rVV10 single point with electric field gradients on a coarser k-mesh as a check (10 atoms, 675 k-points): 2.8 min on 4 vCPUs (Intel Xeon).", "r²SCAN+rVV10 single point (10 atoms, 384 k-points): 24 s on 16 vCPUs (AMD EPYC).", "Together these used 31 vCPU-minutes."]}}